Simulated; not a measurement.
{"step": "NH* + O* → OH* + N*", "face": "Mo(110)", "about": "Part of a network of reactions for the thermal atomic layer deposition of Mo on itself. The slab was cut from the crystal at rev-vdW-DF2's lattice (a = 3.149 Å), and is 6.7 Å thick, with its lowest 50% of atoms held. In rev-vdW-DF2's tests of this slab with Cl, CO and an adatom, a finer k-mesh than the energies' moved an energy of adsorption by up to 0.03 eV (1.5%), a wider cell (where the site was the same) by 0.02 eV (0.8%), and more held layers by 0.02 eV (0.9%), where the percentages are of those energies' mean size. ", "method": "Plane-wave PAW DFT in our DFT code. rev-vdW-DF2 made the structures and vibrations, from starts that learned potentials proposed, and r²SCAN+rVV10, optB88-vdW and RPBE are single points on those structures. optB88-vdW is close kin to rev-vdW-DF2, so their agreement shows little, and RPBE has no dispersion, so it binds large fragments too weakly. A star marks what is adsorbed. Each fragment is alone in its cell on a clean face, where a film that grows is crowded and rough. Energies are electronic, with no zero-point energy unless they say so. The slab is Mo64, with its lowest 32 atoms held, in a cell of 1.12 nm² by 22.5 Å, with a dipole correction. Its k-mesh is 2×2 shifted for structures and 3×3 for energies, which are extrapolated from a Gaussian smearing of 0.2 eV. Each energy had a search for lower electronic states. rev-vdW-DF2's also tested for a magnet, and the other methods have spin only where it found one. Wavenumbers are with the slab held still, so by the reduced mass the stretch of a bond to one of its atoms is too low, by up to about half where that atom is much the lighter. Reactants and products are each at their lowest found, and apart, from runs that aren't among those timed here. Atoms count as bonded within 1.22 times the sum of their covalent radii plus 0.1 Å, and hollows of different stacking aren't told apart.", "search": "The learned potential PET-MAD began 18 scans and 40 guesses with the bonds half made, and refined the lowest, which it also tried at 24 other places. Another learned potential climbed from 32 copies of the lowest tops. DFT tried 2 of the lowest paths, and a lower one may exist. Moves between sites and conformers are taken to be faster than the step. One calculator jumped between all these structures, which is the likely cause of any warning on its trajectory's energy.", "known_errors": ["Against 15 barriers of small molecules on Ru, Rh, Ir and NiAl, derived from measurements (three are those of functionals that match molecular beams, one of them RPBE), the mean absolute error was 0.41 eV (46% of the mean size) in rev-vdW-DF2, 0.50 (55%) in r²SCAN+rVV10, 0.35 (39%) in optB88-vdW and 0.16 (18%) in RPBE. On average rev-vdW-DF2 put the 7 from the gas 0.56 eV (77%) too low, the 5 splittings on the surface 0.29 eV (31%) too low and the 3 recombinations 0.28 eV (22%) too high. In rev-vdW-DF2, 29 differences between them of over 0.2 eV (0.87 on average) were 58% off, and 86% had the right sign. So rev-vdW-DF2 missed our pass mark (0.2 eV and 25%, with differences under 50% off and 85% right in sign). RPBE met it. Trends between faces are barely tested. No measured case had a halogen, a precursor or a large ligand, or was on Mo or a silicide.", "A random 162 steps were searched again on PET-MAD alone, about three times as hard and from another seed. In rev-vdW-DF2 its top was over 0.1 eV lower (about 14% of a typical barrier) in 24, and that much higher in 11. Only 10 of the lower ones were converged saddles that lead to the products, and those were at most 0.5 eV lower.", "As a test of the program alone, VASP made r²SCAN+rVV10 single points on the same structures for 1099 steps of smaller fragments without spin. Its barriers differed from our DFT code's by a mean 0.004 eV (0.6% of their mean size), and by at most 0.03."], "outcome": "The top is a saddle that was converged on DFT's forces, with a negative curvature along its mode. DFT relaxations from its two sides gave the structures before and after it. Those could stop at 0.05 eV/Å, so either may be a shelf and no true minimum.", "top_above_the_reactants_eV": {"rev-vdW-DF2": 1.59, "r²SCAN+rVV10": 1.66, "optB88-vdW": 1.65, "RPBE": 1.63, "range": "0.07 eV, 4% of their mean size (0.07 eV without RPBE)"}, "reaction_energy_eV": {"rev-vdW-DF2": 0.92, "r²SCAN+rVV10": 0.92, "optB88-vdW": 0.92, "RPBE": 0.91, "range": "0.01 eV, 1% of their mean size (0.00 eV without RPBE)", "signs": "agree"}, "rates": {"about": "By transition-state theory, at kT/h over the highest in free energy of the top and the two sides, with no tunnelling, diffusion or count of equivalent paths. Where two fragments meet, a constant is per site, and is to be multiplied by both coverages. The adsorbate's atoms vibrate harmonically on a rigid slab, with imaginary modes and those under 50 cm⁻¹ raised to that, which understates the entropy of what is loosely bound.", "°C": [200, 300, 400], "forward": {"rev-vdW-DF2_zero_point_change_to_the_top_eV": -0.12, "rev-vdW-DF2_prefactor_over_the_top_at_300_°C_per_s": "6.8e+12", "log10_rate_constant_per_s": {"rev-vdW-DF2": [-2.8, -0.1, 1.9], "r²SCAN+rVV10": [-3.6, -0.7, 1.3], "optB88-vdW": [-3.5, -0.6, 1.4], "RPBE": [-3.2, -0.4, 1.6], "range": [0.8, 0.6, 0.6], "range_without_RPBE": [0.8, 0.6, 0.6]}}, "backward": {"rev-vdW-DF2_zero_point_change_to_the_top_eV": -0.12, "rev-vdW-DF2_prefactor_over_the_top_at_300_°C_per_s": "4.2e+12", "log10_rate_constant_per_s": {"rev-vdW-DF2": [6.8, 7.8, 8.5], "r²SCAN+rVV10": [6.0, 7.1, 8.0], "optB88-vdW": [6.1, 7.3, 8.1], "RPBE": [6.2, 7.3, 8.1], "range": [0.8, 0.7, 0.5], "range_without_RPBE": [0.8, 0.7, 0.5]}}}, "in_rev-vdW-DF2": {"apart": {"NH*": "N to 3 Mo", "O*": "O to 3 Mo", "N*": "N to 3 Mo", "OH*": "O to 3 Mo"}, "along_the_path": {"before": {"eV_against_the_top_on_the_structures_mesh": -1.53, "parting_N1–H2_Å": 1.03, "forming_H2–O3_Å": 2.96, "bonded": "N to 3 Mo; O to 3 Mo"}, "top": {"eV_against_the_top_on_the_structures_mesh": 0.0, "parting_N1–H2_Å": 1.4, "forming_H2–O3_Å": 1.22, "bonded": "N to 3 Mo; H to 1 Mo; O to 3 Mo"}, "after": {"eV_against_the_top_on_the_structures_mesh": -0.62, "parting_N1–H2_Å": 2.95, "forming_H2–O3_Å": 0.97, "bonded": "N to 3 Mo; O to 3 Mo"}}, "at_the_top": {"bonds_to_the_slab_Å": {"N1–Mo(s)": [2.0, 2.06, 2.07], "H2–Mo(s)": [2.07], "O3–Mo(s)": [2.1, 2.12, 2.3]}, "own_bonds_Å": {"H2–O3": 1.22}, "bader_charge_e": -1.88, "bader_charges_e": {"N1": -1.27, "H2": 0.52, "O3": -1.13}, "work_function_eV": {"clean": 4.84, "with_it": 4.89}, "d_band_centre_of_the_bonded_atoms_when_clean_eV": -0.21, "largest_move_of_a_slab_atom_Å": 0.19, "wavenumbers_cm-1": "1521i 253 333 407 457 500 594 1033 1451", "structure_Å": "N1 0.00 0.00 1.22; H2 1.29 -0.11 1.75; O3 2.46 -0.12 1.41; Mo(s) 1.33 1.02 0.02; Mo(s) -0.40 -1.61 0.10; Mo(s) -1.41 0.98 0.07; Mo(s) 2.44 -1.73 0.05; Mo(s) 4.07 0.87 0.10"}}, "run_times": ["a search for a fragment's poses with the learned potential PET-MAD (66 atoms): 68 s on 16 vCPUs (AMD EPYC).", "a search for a step's saddles with the learned potential PET-MAD (67 atoms): 181 s on 16 vCPUs (AMD EPYC).", "rev-vdW-DF2 search for a saddle and its ends in our DFT code, with the learned potential PET-MAD choosing the steps (67 atoms): 418 s on 16 vCPUs (AMD EPYC).", "rev-vdW-DF2 relaxation of a slab in our DFT code (64 atoms): 29 s on 16 vCPUs (AMD EPYC).", "rev-vdW-DF2 single point on a slab in our DFT code, with a search for lower electronic states, 3 runs (64 to 67 atoms): 19 to 329 s each on 16 vCPUs (AMD EPYC).", "r²SCAN+rVV10 single point on a slab in our DFT code, with a search for lower electronic states, 2 runs (64 to 67 atoms): 123 s each on 16 vCPUs (AMD EPYC).", "optB88-vdW single point on a slab in our DFT code, with a search for lower electronic states, 2 runs (64 to 67 atoms): 37 to 45 s each on 16 vCPUs (AMD EPYC).", "RPBE single point on a slab in our DFT code, with a search for lower electronic states, 2 runs (64 to 67 atoms): 32 s each on 16 vCPUs (AMD EPYC).", "searches for saddles and their ends with a learned potential, and not DFT (67 atoms): 10 s on one shared H100.", "rev-vdW-DF2 force constants of an adsorbate by finite differences in our DFT code (67 atoms): 219 s on 16 vCPUs (AMD EPYC)."]}